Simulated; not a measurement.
{"formula": "La4NiIr", "space_group": "C2/m", "property": "electric field gradients and quadrupole couplings", "method": {"name": "r²SCAN", "program": "our DFT code", "known_error": "These runs use our DFT code's usual PAW data, as the ground state did."}, "notes": ["The gradients are for atoms at rest. Vzz is the tensor's principal value of largest size. A coupling is the size of eQVzz/h, for the isotope's tabulated quadrupole moment Q (Stone, IAEA, INDC(NDS)-0833, 2021). A site's number counts its element's sites in the structure's order.", "Spin–orbit coupling is left out, which can move the gradients at and beside Ir. In our tests it moved some heavy elements' by next to nothing, and Bi's in Bi₂Se₃ by over half.", "The gradients are those of the magnetic state, whose order, uneven filling of the orbitals or slight distortion can give a site a gradient or an asymmetry that the structure's symmetry forbids. Where it makes a site's atoms differ, the largest is given. An NQR line leaves out the hyperfine field of that order, which would split it."], "caution": "Some of these results are doubtful; see the notes after them.", "structure": {"cell": {"a": 12.617, "b": 4.271, "c": 7.318, "beta": 101.28}, "sites": [["La", "4i", 0.1206, 0, 0.3742], ["La", "4i", 0.3824, 0, 0.125], ["Ni", "2a", 0, 0, 0], ["Ir", "2d", 0, 0.5, 0.5]], "relaxed_in": "r²SCAN", "starting_structure": "a calculated one from the Alexandria database"}, "values": {"sites": {"La1": {"Vzz_1e21_V_per_m2": 7.53, "asymmetry": 0.15, "isotope": "139La", "quadrupole_coupling_size_MHz": 37.5, "highest_NQR_line_MHz": 8.02}, "La2": {"Vzz_1e21_V_per_m2": 7.31, "asymmetry": 0.02, "isotope": "139La", "quadrupole_coupling_size_MHz": 36.4, "highest_NQR_line_MHz": 7.8}, "Ni": {"Vzz_1e21_V_per_m2": -1.42, "asymmetry": 0.23, "isotope": "61Ni", "quadrupole_coupling_size_MHz": 5.57, "highest_NQR_line_MHz": 2.81}, "Ir": {"Vzz_1e21_V_per_m2": -8.86, "asymmetry": 0.34, "Vzz_axis": "at 77° to its shortest bond (to La)", "isotope": "191Ir", "quadrupole_coupling_size_MHz": 175, "highest_NQR_line_MHz": 89.0}}}, "ground_state": {"method": "r²SCAN", "program": "our DFT code", "energy_above_hull_meV_per_atom": 35, "magnetic_order": "ferromagnetic", "kind_of_order_is_decided_in_this_method": false}, "notes_on_the_results": {"notes": ["By Löwdin's projections in our DFT code, Ir's d orbitals hold 8.08 electrons, and dxy + dx²−y² − (dxz + dyz)/2 − dz² is −0.02, with z along the axis of Vzz. These counts move charge from anions to cations, so they compare only between sites with like neighbours, and to about 0.03 electron. A positive imbalance makes Vzz more positive, but uneven p orbitals, which aren't counted, often outweigh it.", "The gradient at Ir is less sure than the known error says.", "The gradient at Ni is less sure than the known error says. In our repeats of gradients over 0.3 × 10²¹ V/m² that passed our other checks, our DFT code's and VASP's sizes differed by over a quarter at 17 of 48 sites of Ni, against 4% of the sites of most other elements.", "At La1, La2 and Ni, a coarser mesh of k-points may change the gradient by up to a quarter, or by 0.04 × 10²¹ V/m² where it is small.", "The remaining notes are on the crystal's structure and ground state.", "The magnetic order is undecided, since the lowest states are too close to rank with confidence. DFT often gives a metal weak moments that the real one lacks, so this one's may not be real."]}, "run_times": {"this_property": ["Our DFT code, r²SCAN single point with electric field gradients (6 atoms, 2,304 k-points, spin-polarised): 4.9 min on 16 vCPUs (Intel Xeon).", "Our DFT code, r²SCAN single point with electric field gradients on a coarser k-mesh as a check (6 atoms, 1,024 k-points, spin-polarised): 94 s on 16 vCPUs (Intel Xeon).", "Our DFT code, r²SCAN single point, 2 runs (6 atoms, 560 k-points, spin-polarised): 62 to 91 s each on 16 vCPUs.", "Together these used 2.4 vCPU-hours."]}}